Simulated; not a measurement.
{"formula": "LaPtGa2", "space_group": "Cmcm", "property": "relaxed structure and formation energy", "method": {"name": "r²SCAN", "program": "dft", "known_error": "On alloys and other crystals with few anions or none in our tests, it missed measured formation enthalpies by 0.05 eV per atom and volumes by 1.5% on average. Its competing phases and elements may have used any of our builds. Put on one zero, their energies agreed within 0.13 meV per atom in nine of ten, but about one magnetic run in fifty ended in another state."}, "notes": ["A learned potential took the relaxation's first steps, and DFT finished it. No distortion of lower symmetry was looked for, except any that an order of spins or orbitals brings, so the crystal may be unstable against one.", "The values with spin–orbit coupling rest on a further run, with no atom moved. All the others leave it out.", "The hull is built from a list of measured and predicted phases of these elements, in the same method. Most of those were relaxed by a learned potential and then loosely by DFT, which in a few left the potential's cell as it was.", "In our tests the cohesive energies of 22 transition metals missed by 0.4 eV per atom on average, and a compound carries its elements' errors in proportion.", "The states at the Fermi level are averaged over about 0.1 eV.", "A label such as La1 counts that element's sites, in the structure's order.", "The formation energy is relative to double hcp La, fcc Pt and α-Ga."], "values": {"formation_energy_eV_per_atom": -0.968, "energy_above_hull_meV_per_atom": 45, "cohesive_energy_eV_per_atom": 4.79, "band_gap_eV": 0.0, "states_at_fermi_level_per_eV_per_atom": 0.68, "unenhanced_sommerfeld_coefficient_mJ_per_K2_per_mol_of_atoms": 1.59, "density_g_per_cm3": 9.39, "volume_Å3_per_atom": 20.94, "magnetic_order": "none", "formation_energy_with_spin_orbit_eV_per_atom": -0.962, "band_gap_with_spin_orbit_eV": 0.0, "states_at_fermi_level_with_spin_orbit_per_eV_per_atom": 0.65, "dimensions_of_bonding": 3, "is_polar": false, "nearest_neighbours_Å": {"Pt–Ga": 2.53, "Ga–Ga": 2.57, "La–Ga": 3.11, "La–Pt": 3.26}, "neighbours": {"La1": "4 Pt at 3.26 Å, 10 Ga (2 at 3.31, 4 at 3.38 and 4 at 3.55 Å) and 2 La at 4.00 Å", "La2": "9 Ga at 3.11 to 3.36 Å, 6 Pt (4 at 3.28 and 2 at 3.45 Å) and 2 La at 4.00 Å", "Pt": "5 Ga at 2.53 to 2.74 Å and 5 La (2 at 3.26, 2 at 3.28 and 1 at 3.45 Å)", "Ga1": "2 Pt at 2.53 Å, 5 Ga (1 at 2.57 and 4 at 3.09 Å) and 5 La (1 at 3.36 and 4 at 3.55 Å)", "Ga2": "1 Ga at 2.57 Å, 2 Pt at 2.60 Å and 6 La (2 at 3.14 and 4 at 3.38 Å)", "Ga3": "3 Pt (2 at 2.58 and 1 at 2.74 Å), 3 Ga (1 at 2.71 and 2 at 3.09 Å) and 4 La (2 at 3.11, 1 at 3.26 and 1 at 3.31 Å)"}, "lowest_mixture_of_other_formulas": [{"formula": "La2Pt3Ga5", "space_group": "Ibam", "share_of_atoms": 0.5, "formation_energy_eV_per_atom": -1.019, "structure_is_from": "Alexandria"}, {"formula": "La3Pt4Ga4", "space_group": "Immm", "share_of_atoms": 0.275, "formation_energy_eV_per_atom": -1.119, "structure_is_by_analogy": true}, {"formula": "LaGa2", "space_group": "P6/mmm", "share_of_atoms": 0.225, "formation_energy_eV_per_atom": -0.819, "structure_is_from": "the Materials Project"}], "energy_above_that_mixture_meV_per_atom": 34}, "structure": {"cell": {"a": 4.457, "b": 16.279, "c": 9.236}, "sites": [["La", "4a", 0, 0, 0], ["La", "4c", 0, 0.2008, 0.25], ["Pt", "8f", 0, 0.3541, 0.5072], ["Ga", "4c", 0, 0.4074, 0.25], ["Ga", "4c", 0, 0.565, 0.25], ["Ga", "8f", 0, 0.1948, 0.6031]], "relaxed_in": "r²SCAN", "before_relaxation": {"source": "a calculated one from the Alexandria database", "space_group": "Cmcm", "cell": {"a": 4.459, "b": 16.434, "c": 9.283}, "sites": [["La", "4a", 0, 0, 0], ["La", "4c", 0, 0.2008, 0.25], ["Pt", "8f", 0, 0.3549, 0.5093], ["Ga", "4c", 0, 0.4074, 0.25], ["Ga", "4c", 0, 0.5644, 0.25], ["Ga", "8f", 0, 0.1952, 0.6028]]}}, "notes_on_the_results": {"notes": ["The crystal lies 45 meV per atom above another structure of this formula, one built by analogy with a form of LaAuGa₂, in space group Cmcm too but with its atoms arranged differently. That structure has a formation energy of −1.013 eV per atom and 21.3 Å³ per atom, and is listed with 8 atoms in its primitive cell. On its own mesh of k-points, that structure's gap is zero in r²SCAN.", "The relaxed crystal is itself among the listed phases, one from Alexandria.", "No lower state came from starting with parallel or opposed spins."]}, "run_times": {"relaxation_and_ground_state": ["The learned potential PET-MAD, first guess at the structure, which DFT may not use (16 atoms): 14 s on 4 vCPUs (AMD EPYC).", "r²SCAN single point, 11 runs: from 12 s (16 atoms, 120 k-points, light settings) to 2.8 min (32 atoms, 72 k-points, spin-polarised, light settings) on 4 vCPUs, summing to 13 min.", "r²SCAN single point (16 atoms, 120 k-points, spin-polarised, light settings): 8 s on 16 vCPUs (AMD EPYC).", "r²SCAN relaxation (16 atoms, 108 k-points, 6 steps): 43 s on 16 vCPUs (AMD EPYC).", "r²SCAN relaxation (16 atoms, 270 k-points, 4 steps): 48 s on 4 vCPUs (AMD EPYC 9R45).", "r²SCAN single point with band energies (16 atoms, 144 k-points, bands at 142 k-points): 3 s on one H100 GPU.", "r²SCAN single point with density of states (16 atoms, 80 k-points, 640-point k-mesh for the density of states): 16 s on 16 vCPUs (Intel Xeon).", "r²SCAN+SOC single point with density of states (16 atoms, 80 k-points, 640-point k-mesh for the density of states): 66 s on 16 vCPUs (AMD EPYC).", "Together these used 91 vCPU-minutes and 3 s of an H100."]}}